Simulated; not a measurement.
{"formula": "CrICl2", "space_group": "C2/m", "property": "magnetocrystalline anisotropy and orbital moments", "method": {"name": "r²SCAN with spin–orbit coupling, in the projected form, by second variation", "program": "dft", "known_error": "On insulators with first-row d³ or high-spin d⁵ ions in our tests, it missed the measured anisotropy by up to 0.35 meV per magnetic atom. On eight of those in the DFT code, second variation missed by up to 0.13 meV, which was half of that crystal's measured value, and gave the wrong sign for one with a tiny anisotropy. r²SCAN has no unique form for spins that can tilt. On 60 random magnets with small cells, in the DFT code but with older PAW data and coarser k-meshes, the spin–orbit part in its multicollinear form, which we trust less, differed from the projected form's by a median of 21%, and had the other sign for 6. In the projected form, second variation came within 10% of self-consistent runs for 56 of the 58 of those that had both."}, "notes": ["The anisotropy is for 0 K, and includes the dipolar energy. We haven't tested the orbital moments against measurements.", "The remaining notes are on the crystal's structure and ground state.", "In our tests on five chlorides and bromides, the gap in r²SCAN with a U was up to 1.5 eV too narrow.", "r²SCAN+U+rVV10 can choose the wrong magnetic order, or give one to a crystal that really has none."], "structure": {"cell": {"a": 6.065, "b": 11.449, "c": 6.239, "beta": 102.55}, "sites": [["Cr", "4g", 0, 0.174, 0], ["I", "4i", 0.22, 0, 0.2552], ["Cl", "8j", 0.2311, 0.3154, 0.2209]], "relaxed_in": "r²SCAN+U+rVV10 (U = 1 eV on Cr)", "starting_structure": "a calculated one, made by putting other elements into a structure from the Materials Project or the Crystallography Open Database and relaxing it with the learned potential PET-OMat"}, "values": {"anisotropy_constant_MJ_per_m3": 0.0095, "anisotropy_energy_meV_per_magnetic_atom": 0.0063, "hard_axis": "[1 0 −0.60]", "direction_is_clear_of_the_known_error": false, "orbital_moments_μB": {"spins along [304]": {"Cr": 0.011, "I": 0.024}, "spins along b": {"Cr": 0.005, "I": 0.02}}}, "ground_state": {"method": "r²SCAN+U+rVV10", "program": "dft", "energy_above_hull_meV_per_atom": 9, "magnetic_order": "antiferromagnetic"}, "notes_on_the_results": {"notes": ["In the calculated order, spins are parallel out to 6.06 Å, and opposed in all of the Cr–Cr pairs at 6.24 Å and in none at 6.48 Å. The real crystal's pattern can be another.", "Spin–orbit coupling is added to the collinear state by second variation. In r²SCAN the spin moments within atomic spheres are Cr ±2.76, I ±0.07 μB. This calculation leaves out the U, so its moments and gap differ from the ground state's. Without spin–orbit coupling, and on a rough k-mesh, the gap is about 1.9 eV.", "The easiest direction comes out as [304]. Spins along b cost 0.006 meV per magnetic atom more, and along [1 0 −0.60], the hardest, 0.695. The barrier between the first two is K = 0.010 MJ/m³. K is less than semilocal functionals usually miss by in an insulator, so which direction is easier isn't settled.", "In meV per magnetic atom, the energy along b less that along [304] is made of +0.041 from spin–orbit coupling in second variation and −0.035 from the dipolar fields between the atoms (without a sample's shape). Half the change in each element's spin–orbit energy is Cr +0.045, I −0.003, Cl +0.004. That splits what two elements cause together equally between them, and would add up to the first part if second order were exact.", "Orbital moments are means over a site's atoms, projected on orthogonalised (Löwdin) atomic orbitals, in second variation, and positive where parallel to the atom's spin.", "The dipolar part is summed over the spin density of the run without spin–orbit coupling. It leaves out each atom's field on itself, taking an atom to be all the points that lie nearest to it.", "In its projected form, r²SCAN sees the spin density only along the direction that is being tested, so a tilt of the spins away from that direction has no exchange field.", "The finest k-mesh has 192 points, with a smearing of 0.05 eV. The directions are compared by their free energies at that smearing. The PAW data and the cutoff, of 528 eV, are the defaults of the DFT code."]}, "run_times": {"this_property": ["r²SCAN single point (16 atoms, 24 k-points, spin-polarised): 16 s on 4 vCPUs (Intel Xeon).", "NumPy and SciPy, dipolar sum over the spin density: 12 s on 4 vCPUs (Intel Xeon).", "r²SCAN single point with force-theorem magnetic anisotropy, continued from the converged state, 2 runs (16 atoms, 24 k-points, spin-polarised): 49 s and 3.1 min (192-point k-mesh for the non-self-consistent bands) on 4 vCPUs (Intel Xeon).", "Together these used 17 vCPU-minutes."]}}